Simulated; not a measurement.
{"formula": "Sc3Hf3FeBi2", "space_group": "P-62m", "property": "magnetic moments under pressure", "method": {"name": "r²SCAN, from cells of slightly less and more volume with the shape and atoms relaxed, at 0 K", "program": "dft", "known_error": "In our tests of r²SCAN on three strongly magnetic metals, the net moment's fall with pressure was within 12% of the measured one in two of them, but three times too small in YFe₂, and in 29 crystals whose d ln m/d ln V was 1 or more, another meta-GGA found no magnetic order in half, and typically differed by a factor of two in the rest."}, "notes": ["The values leave out spin–orbit coupling.", "The remaining notes are on the crystal's structure and ground state.", "r²SCAN puts the magnetic metals Cr, Fe and Co too low in energy beside many of their compounds, so one that has been made can seem unstable, most of all where that element is among its competing phases.", "r²SCAN can give a metal moments that are too large, or that the real one lacks, and can choose the wrong order."], "structure": {"cell": {"a": 7.714, "c": 3.968}, "sites": [["Sc", "3f", 0.389, 0, 0], ["Hf", "3g", 0.7762, 0, 0.5], ["Fe", "1a", 0, 0, 0], ["Bi", "2d", "1/3", "2/3", 0.5]], "relaxed_in": "r²SCAN", "starting_structure": "a calculated one from the Open Quantum Materials Database"}, "values": {"log_moment_slope_with_log_volume": 0.8, "hydrostatic_bulk_modulus_GPa": 80.0}, "ground_state": {"method": "r²SCAN", "program": "dft", "energy_above_hull_meV_per_atom": 66, "magnetic_order": "ferromagnetic"}, "notes_on_the_results": {"notes": ["With 2% less and more volume (steps of 0.02 in ln V), and the shape and atoms relaxed, in the same magnetic order, the pressure changes by +1.65 and −1.55 GPa, which is a bulk modulus of 80.0 GPa. Each 1% of volume changes a by 0.24% and c by 0.51%.", "The integral of the spin density's size, which is 0.45 μB per atom, changes by −1.63% when squeezed and by +1.57% when stretched, so d ln m/d ln V is 0.80. The net moment changes by +0.019 and −0.010 μB per formula unit."]}, "run_times": {"this_property": ["r²SCAN relaxation in a fixed cell, 7 runs (9 atoms, 637 k-points, spin-polarised): from 24 s (2 steps) to 49 s (3 steps) on 16 vCPUs (AMD EPYC), summing to 3.7 min."]}}